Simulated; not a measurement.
{"formula": "LaRhO3", "space_group": "Cmcm", "property": "refractive index and optical absorption", "method": {"name": "r²SCAN by independent particles, moved to HSE06's gap, without excitons, local fields, phonons or spin–orbit coupling", "program": "dft"}, "notes": ["The onsets share the error of HSE06's gap. In our tests on 13 compounds of Ru, Rh or Os without moments, to which it gave under 2.3 eV, HSE06's gap was always wider than the measured one, by 0.35 eV on average.", "Coordinates of k are in the reciprocal axes of the conventional cell."], "caution": "Some of these results are doubtful; see the notes after them.", "values": {"refractive_index_at_long_wavelengths": 2.52, "electronic_permittivity": 6.33, "refractive_index_at_589_nm": 2.66, "refractive_index_at_589_nm_by_polarisation": {"along a": 2.74, "along b": 2.5, "along c": 2.73}, "birefringence_at_long_wavelengths": 0.194, "birefringence_at_589_nm": 0.239, "abbe_number": null, "onset_of_direct_absorption_at_1_per_μm_eV": 2.7, "onset_above_band_gap_eV": 0.22, "onset_of_direct_absorption_at_10_per_μm_eV": 3.44, "direct_absorption_at_589_nm_per_μm": 0, "efficiency_of_an_ideal_solar_cell_0.5_μm_thick_by_direct_absorption_percent": 8.0}, "structure": {"cell": {"a": 3.313, "b": 9.733, "c": 7.65}, "sites": [["La", "4c", 0, 0.2475, 0.25], ["Rh", "4a", 0, 0, 0], ["O", "4c", 0, 0.9242, 0.25], ["O", "8f", 0, 0.3716, 0.5467]], "relaxed_in": "r²SCAN", "starting_structure": "a calculated one from the Alexandria database"}, "ground_state": {"method": "r²SCAN", "program": "dft", "energy_above_hull_meV_per_atom": 65, "magnetic_order": "none"}, "notes_on_the_results": {"notes": ["The shift to HSE06's gap, of 1.59 eV, is probably set by d or f levels. It would then be false for the other transitions, and this spectrum far from the real one.", "Every transition is moved up by 1.59 eV, which makes the least direct gap 2.50 eV, as in HSE06. That is also its band gap, to within 0.02 eV.", "The transition across r²SCAN's least direct gap, at a point near k = (0.56, 0, 0), is forbidden or nearly so: its Kane energy 2|p|²/m is under 0.01 eV. No transition at that point up to 3.0 eV higher has a mean Kane energy of 1 eV.", "Some polarisation reaches 1 per μm at 2.68 eV, and at 2.84 eV all of them do, a spread of 0.15 eV. By axis, it is first reached at 2.68 eV along a, 2.74 eV along b and 2.84 eV along c.", "Up to 9 eV, the mean ε₂, smoothed by 0.1 eV, has peaks of 4.0 at 3.8 eV, 5.4 at 4.6 eV, 9.2 at 6.7 eV and 6.3 at 7.9 eV.", "The mean index rises by 0.1549 from 656 to 486 nm, for an Abbe number of 10.7, which doesn't count, since the crystal absorbs at or near those wavelengths.", "Sunlight (AM1.5G) offers 6.4 mA/cm² above the band gap of 2.48 eV, of which a film 500 nm thick on a mirror, with no reflection at its front, absorbs 4.0. With only the radiative loss of a perfect absorber with that gap, a film's efficiency would be 8.0%. That is as uncertain as the absorption near the edge.", "The shift exceeds the gap that it corrects, so the strength of the absorption near the edge is uncertain. r²SCAN misplaces the f levels of La, so the transitions from or to them are unreliable.", "The remaining notes are on the crystal's structure and ground state.", "The crystal lies 65 meV per atom above another structure of this formula, a measured one (COD 4511446) in space group Pnma.", "In our tests on compounds of Rh, Ir, Pd, Pt or Au with oxygen or a halogen, so narrow a gap in r²SCAN was typically 45 to 65% narrower than HSE06's, which may itself be too wide."], "on_the_method": {"known_error": "In our test on pyrite, in which so large a shift was set by d levels, this method put the edge of absorption over 1 eV too high."}}, "run_times": {"this_property": ["HSE06 single point with band energies (10 atoms, 144 k-points, bands at 5 k-points): 20 s on 16 vCPUs (AMD EPYC).", "r²SCAN single point with independent-particle optics (10 atoms, 288 k-points, 144-point k-mesh for the optics, 109 bands, k·p interpolation between the k-points): 1.7 min on 4 vCPUs (AMD EPYC).", "r²SCAN single point with independent-particle optics (10 atoms, 288 k-points, 1 k-point for the optics, 48 empty bands): 24 s on 4 vCPUs (AMD EPYC).", "Together these used 14 vCPU-minutes."]}}